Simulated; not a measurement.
{"formula": "SnV3O8", "space_group": "Cm", "property": "Mössbauer parameters", "of": {"nucleus": "119Sn"}, "method": {"name": "r²SCAN", "program": "dft", "known_error": "In our tests its isomer shifts missed 27 measured ones by 0.12 mm/s on average, and its splittings were typically a quarter off, and too large for tin(II)."}, "notes": ["The parameters are for atoms at rest. Velocities are for the γ ray of 23.87 keV. They are calculated without the U, on the structure and in the magnetic order that r²SCAN+U gave. The splitting has the sign of eQVzz, for the excited level's tabulated quadrupole moment Q of −132 mb (Stone, IAEA, INDC(NDS)-0833, 2021).", "The hyperfine field rests on the calculated magnetic order, leaves out its orbital and dipolar parts, and isn't given as a value. At Sb in Pd₂MnSb it was 15% too large (Phys. Rev. C 13, OSTI 7362589).", "The isomer shift is against CaSnO₃ or SnO₂, from the density at the nucleus by a straight line that is fitted to the measured shifts of 27 sites. How well it ranks similar crystals hasn't been tested.", "Spin–orbit coupling is left out, which can move the gradients at and beside Sn. In our tests it moved some heavy elements' by next to nothing, and Bi's in Bi₂Se₃ by over half.", "The gradients are those of the magnetic state, whose order, uneven filling of the orbitals or slight distortion can give a site a gradient or an asymmetry that the structure's symmetry forbids.", "The remaining notes are on the crystal's structure and ground state.", "Another structure of this formula, one from Alexandria in space group P2, lies 34 meV per atom below the crystal.", "r²SCAN+U can choose the wrong magnetic order, or give one to a crystal that really has none.", "A U can give moments to a compound with one d electron that really has none, as it does the metal SrVO₃, and VO₂, whose ions really pair."], "caution": "The crystal's structure or ground state is in some doubt; see the notes after the results.", "structure": {"cell": {"a": 12.307, "b": 3.791, "c": 6.545, "beta": 106.84}, "sites": [["Sn", "2a", 0, 0, 0], ["V", "2a", 0.0944, 0, 0.5821], ["V", "2a", 0.2945, 0, 0.9744], ["V", "2a", 0.3952, 0, 0.563], ["O", "2a", 0.0702, 0, 0.3142], ["O", "2a", 0.1415, 0, 0.9175], ["O", "2a", 0.2566, 0, 0.6703], ["O", "2a", 0.337, 0, 0.3041], ["O", "2a", 0.4577, 0, 0.9442], ["O", "2a", 0.5587, 0, 0.5998], ["O", "2a", 0.8306, 0, 0.0026], ["O", "2a", 0.938, 0, 0.6419]], "relaxed_in": "r²SCAN+U (U = 1 eV on V)", "starting_structure": "a calculated one from the Alexandria database"}, "values": {"sites": {"Sn": {"isomer_shift_mm_per_s": 0.07, "quadrupole_splitting_mm_per_s": -0.78, "Vzz_1e21_V_per_m2": 9.34, "asymmetry": 0.25, "Vzz_axis": "towards a neighbouring O", "contact_hyperfine_field_T": null}}}, "ground_state": {"method": "r²SCAN+U", "program": "dft", "energy_above_hull_meV_per_atom": 75, "magnetic_order": "ferromagnetic"}, "notes_on_the_results": {"notes": ["At Sn the calculation gives a contact hyperfine field of +22.5 T, counted as positive along the crystal's net spin moment.", "By Löwdin's projections, Sn's valence shell holds 0.79 s and 1.43 p electrons, of which the p orbital along the axis of Vzz holds 0.48 electrons, and the two across it 0.48 each on average. These counts move charge from anions to cations, so they compare only between sites with like neighbours, and to about 0.03 electron. In our tests an imbalance of under 0.2 electron followed the gradient poorly. In a few test crystals an s electron was worth about +3.6 mm/s of shift, and a p electron −0.4.", "The remaining notes are on the crystal's structure and ground state.", "The electrons with a U may settle in several states, and this is the lowest that a search found in this cell."]}, "run_times": {"this_property": ["r²SCAN single point (12 atoms, 72 k-points, spin-polarised): 38 s on 4 vCPUs (AMD EPYC).", "r²SCAN single point, 2 runs (12 atoms, 270 k-points, spin-polarised): 29 to 36 s each on 16 vCPUs (AMD EPYC).", "r²SCAN single point with electric field gradients (12 atoms, 270 k-points, spin-polarised): 30 s on 16 vCPUs (AMD EPYC).", "Together these used 28 vCPU-minutes."]}}